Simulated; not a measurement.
{"formula": "Ca3(BO3)P", "space_group": "P6_3/mmc", "property": "lattice thermal conductivity", "of": {"temperature_K": 300}, "method": {"name": "the phonons' Boltzmann equation with three-phonon, four-phonon and isotope scattering, and wave-like tunnelling between branches, on forces from r²SCAN", "program": "The DFT code, phono3py 4.13 and FourPhonon 1.3, with our own scripts for the force constants", "known_error": "In our test of r²SCAN near 300 K on 44 crystals that are bonded in three dimensions, it lay typically 13% above single crystals' measured values and 50% above polycrystals', and one in ten was off by a factor of 2."}, "notes": ["The crystal is taken as perfectly ordered, and any mixing of its elements on one kind of site, as in a solid solution, would usually lower the conductivity, and greatly if their masses differ widely.", "The conductivity is a mean over directions, for the perfect lattice as it is at 0 K, whether or not that survives to this temperature.", "The force constants were fitted to the forces in 54 randomly displaced supercells, with Born charges found by perturbation theory with r²SCAN.", "The strongest bonds set the cubic forces' share, which says little of a loosely held atom.", "The carriers' medians are weighted by the heat that each mode carries, and that of the free path needn't be the product of the other two. These medians follow whichever modes still carry the heat, so more scattering can raise them.", "Branches are counted from the lowest at each wavevector.", "The phonons' mesh has 405 wavevectors, and a listed mode's share of the heat is that of all its equivalent wavevectors together. The modes nearest Γ also stand for the longer waves that the mesh misses, so their shares, and those of the lowest frequencies, depend on the mesh.", "Tunnelling between branches is in the conductivity, and is left out of the shares of the heat and of the medians.", "An element's sites are numbered in the order in which the structure lists them.", "Wavevectors q are in the reciprocal axes of the conventional cell.", "The remaining notes are on the crystal's structure and ground state.", "The gap in r²SCAN is typically 20 to 30% too narrow, by our tests."], "structure": {"cell": {"a": 5.052, "c": 11.87}, "sites": [["Ca", "2b", 0, 0, 0.25], ["Ca", "4f", "1/3", "2/3", 0.6029], ["B", "2c", "1/3", "2/3", 0.25], ["P", "2a", 0, 0, 0], ["O", "6h", 0.4895, 0.979, 0.25]], "relaxed_in": "r²SCAN", "starting_structure": "a calculated one, made by putting other elements into a structure from the Materials Project or the Crystallography Open Database and relaxing it with the learned potential PET-OMat"}, "values": {"conductivity_W_per_m_K": 3.4, "conductivity_by_axis_W_per_m_K": {"a": 3.2, "b": 3.2, "c": 3.6}, "isotopically_pure_conductivity_W_per_m_K": 3.4, "conductivity_in_100_nm_grains_W_per_m_K": 2.7, "conductivity_by_axis_within_one_100_nm_grain_W_per_m_K": {"a": 2.7, "b": 2.7, "c": 2.6}, "frequency_below_which_heat_is_carried_in_100_nm_grains_cm-1": {"50%": 98, "90%": 226}, "percent_of_heat_by_the_lowest_three_branches_in_100_nm_grains": 47, "lattice_thermal_diffusivity_mm2_per_s": 1.8, "isochoric_heat_capacity_MJ_per_m3_K": 1.91, "heat_carriers": {"median_free_path_nm": 14, "median_speed_km_per_s": 3.5, "median_lifetime_ps": 4.5, "percent_of_heat_capacity_that_carries_half_the_heat": 1.2}, "frequency_below_which_heat_is_carried_cm-1": {"50%": 81, "90%": 219}, "percent_of_heat_by_frequency_cm-1": {"0 to 50": 26, "50 to 75": 23, "75 to 100": 12, "100 to 125": 11, "125 to 150": 6, "150 to 175": 5, "175 to 200": 4, "200 to 225": 5, "225 to 250": 4, "over 250": 4}, "percent_of_heat_by_branch": {"1": 21, "2": 15, "3": 20, "4": 5, "5": 10, "6": 4, "7 to 48": 25}, "modes_that_carry_the_most_heat": [{"branch": 3, "at": "q = (0, 0, 1/5)", "equivalent_wavevectors": 2, "frequency_cm-1": 35, "speed_km_per_s": 6.1, "lifetime_ps": 44, "percent_of_heat": 5.5}, {"branch": 1, "at": "q = (1/9, 0, 1/5)", "equivalent_wavevectors": 12, "frequency_cm-1": 41, "speed_km_per_s": 3.8, "lifetime_ps": 14, "percent_of_heat": 5.1}, {"branch": 3, "at": "q = (1/9, 0, 1/5)", "equivalent_wavevectors": 12, "frequency_cm-1": 72, "speed_km_per_s": 6.7, "lifetime_ps": 4.5, "percent_of_heat": 5.1}, {"branch": 1, "at": "q = (1/9, 0, 0)", "equivalent_wavevectors": 6, "frequency_cm-1": 31, "speed_km_per_s": 3.6, "lifetime_ps": 24, "percent_of_heat": 4.9}, {"branch": 3, "at": "q = (1/9, 0, 0)", "equivalent_wavevectors": 6, "frequency_cm-1": 66, "speed_km_per_s": 7.1, "lifetime_ps": 5.0, "percent_of_heat": 4.0}, {"branch": 5, "at": "q = (1/9, 0, 2/5)", "equivalent_wavevectors": 12, "frequency_cm-1": 88, "speed_km_per_s": 5.7, "lifetime_ps": 4.8, "percent_of_heat": 2.9}, {"branch": 2, "at": "q = (1/9, 0, 1/5)", "equivalent_wavevectors": 12, "frequency_cm-1": 45, "speed_km_per_s": 4.1, "lifetime_ps": 6.2, "percent_of_heat": 2.6}, {"branch": 2, "at": "q = (1/9, 0, 2/5)", "equivalent_wavevectors": 12, "frequency_cm-1": 57, "speed_km_per_s": 3.6, "lifetime_ps": 9.6, "percent_of_heat": 2.4}], "heat_capacity_weighted_anharmonic_linewidth_percent_of_frequency": 2.5, "cubic_forces_at_classical_thermal_displacements_percent_of_harmonic": 14, "four_phonon_percent_of_heat_carrying_phonons_scattering": 11, "tunnelling_percent_of_conductivity": 10}, "ground_state": {"method": "r²SCAN", "program": "dft", "energy_above_hull_meV_per_atom": 0, "magnetic_order": "none"}, "notes_on_the_results": {"notes": ["The conductivity would be 14% higher without four-phonon scattering, and unchanged in the relaxation-time approximation.", "Our own correction for the longest sound waves, which phono3py's mesh samples poorly, gives 11% of the conductivity.", "The grains' walls are taken to scatter every phonon. The conductivity in grains includes 0.33 W/(m K) of tunnelling, which was calculated again with the walls' scattering added to the modes' widths. The values by axis within one grain include tunnelling.", "Tunnelling isn't calculated again for the mean values without four-phonon scattering and with one isotope of each element, but is held at 0.33 W/(m K).", "By the fitted force constants, the lowest optical mode at Γ is 83 cm⁻¹, moving the atoms mostly perpendicular to c, with 65% of its kinetic energy on Ca (39% on Ca2 and 26% on Ca1) and 28% on O; and the lowest mode of the waves that double the cell, at A, is 51 cm⁻¹, moving the atoms mostly perpendicular to c, with 59% of its kinetic energy on Ca (39% on Ca2 and 20% on Ca1), 24% on O and 12% on P. A mode can be low because its atoms are heavy, so these shares needn't show which atom is held most loosely.", "A separate calculation of its harmonic spectrum, by frozen waves, found no imaginary mode at its own wavevectors."]}, "run_times": {"this_property": ["Drawing of randomly displaced supercells: 2 s on 4 vCPUs (AMD EPYC).", "r²SCAN single point, 32 runs: from 11 s (48 atoms, 4 k-points) to 22 s (80 atoms, 2 k-points) on 4 vCPUs (AMD EPYC), summing to 9.9 min.", "r²SCAN single point, 26 runs: from 6 s (48 atoms, 2×2×2 k-mesh) to 18 s (80 atoms, 2×2×2 k-mesh) on 16 vCPUs (AMD EPYC), summing to 4.4 min.", "r²SCAN DFPT permittivity and Born charges with their ground state (16 atoms, 81 k-points, further k-points of its own for the field's response): 17 s on 16 vCPUs (AMD EPYC).", "phono3py and FourPhonon, phonon Boltzmann transport with three-phonon scattering and randomly sampled four-phonon processes, after a fit of force constants to given forces (16 atoms, 405 three-phonon q-points): 2.0 min on 16 vCPUs (AMD EPYC).", "Together these used 2.4 vCPU-hours."]}}